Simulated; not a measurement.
{"conductor": "Ir (fcc)", "boundary": "Σ3 (112)[1-10] symmetric tilt boundary", "disorientation_deg": 60.0, "guest": "Mg", "series": ["The resistance that guests add to the Σ3 (112)[1-10] symmetric tilt boundary of Ir (fcc)", "The resistance that Mg adds to conductors' grain boundaries"], "method": "Landauer transmission at zero bias between two semi-infinite perfect crystals, from plane-wave PAW DFT in our DFT code, in r²SCAN, PBEsol, LAK (the meta-GGA of Lebeda, Aschebrock and Kümmel) and PBEsol+SOC (with spin–orbit coupling), all on one structure. The junction's potential comes from a slab of 62 atoms, with about 15 Å or more of each crystal, k-points that span 38 Å or more, a Gaussian smearing of 0.1 eV and no search for lower electronic states. Each crystal's potential comes from a bulk run of its own. The plane waves fade out smoothly around 570 eV in r²SCAN, 330 eV in PBEsol, 570 eV in LAK and 330 eV in PBEsol+SOC. The conductance per area, G, is averaged over the electrons' energies at 300 K, with the atoms at rest, and is summed over 949 inequivalent k-points in r²SCAN, which the program refined. With G₁ and G₂ the perfect crystals' ballistic conductances, the specific resistance is 1/G − (1/G₁ + 1/G₂)/2, a formula that takes the arriving electrons' directions to be randomised. 1 fΩ m² is 10⁻¹⁵ Ω m². Those sizes and methods are of the cell with 5.52 guests per nm². The clean boundary has the same cutoffs, in its own repeat.", "structure_found_by": "The clean boundary is flat, ordered and at 0 K. 2,336 trials on interatomic potentials, ranked by the learned potential PET-MAD, proposed its forms. r²SCAN relaxed the best in a periodic bicrystal, whose boundaries are about 13 Å apart, and this is the lowest that ended soundly, or the simplest that ties with it. It was then set between two perfect crystals at r²SCAN's lattice, which were held at the offset of that bicrystal's grains, and r²SCAN relaxed the 19 Å between them again, in a slab with about 7 Å or more of each. At 1.38 guests per nm², a learned potential proposed the guest's sites, r²SCAN relaxed 6 of them, and the lowest sound one was taken. Each denser cell starts from that site in a smaller repeat, with no new search, so it needn't be the lowest form at its coverage, and whether it would form wasn't calculated. Every cell was relaxed as a bicrystal with guests at one of its two boundaries, whose grains could part and slide, and then between perfect crystals as the clean one was. The guests are an ordered array, and not a random one. The dilute guest had no moment over 0.1 μB, so no cell has spin.", "tests": "On 15 ordered grain boundaries in 11 conductors, 25 Å of each crystal in the slab changed the resistance by at most 0.5%. Relaxing a region about 10 Å thicker around each of those boundaries changed its resistance by at most 2%. As a second code, SIESTA with TBtrans repeated 200 of our smaller ordered boundaries in PBEsol, on the same structures and by the same formula. Of those, 95 had a guest, and 183 were drawn at random. It gave no result on 2 more. Our DFT code's whole resistance differed from SIESTA's by a median 1.3%, and by at most 20%. In seven null tests, in which the guest was the host's own atom in a shaken supercell, the resistance came within 1.5% of the clean boundary's, and our margin for a real change is twice that. Without the refined run, what the guests add in the main method moved by a median 0.2% of the clean boundary's resistance, and by at most 3%, in 51 cells of 19 cases. A null test at copper's coherent twin was then 3.6% off, so without that run the margin is 7% at a boundary that reflects under a tenth.", "lab_check": "We found no usable measurement of what a known amount of an impurity adds to a boundary's resistance. On elemental metals' clean boundaries this method missed its lab check, as in earlier studies, since real polycrystals resisted up to several times as much.", "the_dilute_site": {"about": "In r²SCAN, PBEsol and RPBE, on r²SCAN's structures, scaled to each method's lattice, at a fixed length and at 0 K. A negative energy favours the boundary over the guest's lowest site in the bulk. In 20 tests, twice the area moved such an energy by about 0.04 eV on average (3 to 6% of the mean size), and by 0.2 eV at most. The lab check above isn't of these energies.", "sort": "in place of Ir", "distance_from_the_boundary's_plane_A": 4.35, "segregation_energy_eV": {"r²SCAN": -0.15, "PBEsol": -0.12, "RPBE": -0.13}}, "by_coverage": [{"guests_per_nm2": 1.38, "guests'_spacing_along_their_rows_and_between_those_A": [8.6, 8.4], "doubts": ["Some of these results are doubtful; see the notes after them."], "results": {"r²SCAN": {"specific_resistance_fOhm_m2": 0.628, "conductance_per_fOhm_m2": 0.8856, "perfect_crystal's_ballistic_conductance_per_fOhm_m2": 1.99, "percent_of_channels_reflected": 55.6, "program's_estimate_of_the_k_sum's_error_in_the_conductance_percent": 0.9}, "PBEsol": {"specific_resistance_fOhm_m2": 0.615, "conductance_per_fOhm_m2": 0.8993, "perfect_crystal's_ballistic_conductance_per_fOhm_m2": 2.01, "percent_of_channels_reflected": 55.3, "program's_estimate_of_the_k_sum's_error_in_the_conductance_percent": 0.9}, "LAK": {"specific_resistance_fOhm_m2": 0.657, "conductance_per_fOhm_m2": 0.8569, "perfect_crystal's_ballistic_conductance_per_fOhm_m2": 1.96, "percent_of_channels_reflected": 56.3, "program's_estimate_of_the_k_sum's_error_in_the_conductance_percent": 0.9}, "PBEsol+SOC": {"specific_resistance_fOhm_m2": 0.67, "conductance_per_fOhm_m2": 0.8359, "perfect_crystal's_ballistic_conductance_per_fOhm_m2": 1.9, "percent_of_channels_reflected": 56.0, "program's_estimate_of_the_k_sum's_error_in_the_conductance_percent": 0.9}}, "clean_boundary's_specific_resistance_fOhm_m2": {"r²SCAN": 0.575, "PBEsol": 0.563, "LAK": 0.603, "PBEsol+SOC": 0.602}, "added_resistance_fOhm_m2": {"r²SCAN": 0.053, "PBEsol": 0.052, "LAK": 0.054, "PBEsol+SOC": 0.069}, "added_as_percent_of_the_clean": {"r²SCAN": 9, "PBEsol": 9, "LAK": 9, "PBEsol+SOC": 11}, "agreement": "All 4 methods with a value have it raise the resistance, by 9% to 11%.", "in_r²SCAN": {"guest's_neighbours_within_1.25_times_its_shortest_bonds_A": {"Ir": [2.7, 2.7, 2.71, 2.74, 2.74, 2.75, 2.75, 2.75, 2.75, 2.77, 2.77, 2.78]}, "widening_over_the_clean_boundary_A": 0.01, "grains'_slide_from_the_start_A": 0.01, "largest_change_in_a_distance_under_3.5_A_from_the_start_A": 0.01, "guest's_Bader_charge_e": 1.65}, "notes_on_the_results": {"doubts": ["In r²SCAN and PBEsol and LAK and PBEsol+SOC this cell or the clean one lacks the second, refined self-consistent run, so their difference is less sure."]}}, {"guests_per_nm2": 2.76, "guests'_spacing_along_their_rows_and_between_those_A": [5.4, 6.7], "doubts": ["Some of these results are doubtful; see the notes after them."], "results": {"r²SCAN": {"specific_resistance_fOhm_m2": 0.679, "conductance_per_fOhm_m2": 0.8483, "perfect_crystal's_ballistic_conductance_per_fOhm_m2": 2.0, "percent_of_channels_reflected": 57.6, "program's_estimate_of_the_k_sum's_error_in_the_conductance_percent": 0.8}, "PBEsol": {"specific_resistance_fOhm_m2": 0.667, "conductance_per_fOhm_m2": 0.8588, "perfect_crystal's_ballistic_conductance_per_fOhm_m2": 2.01, "percent_of_channels_reflected": 57.3, "program's_estimate_of_the_k_sum's_error_in_the_conductance_percent": 0.9}, "LAK": {"specific_resistance_fOhm_m2": 0.706, "conductance_per_fOhm_m2": 0.8235, "perfect_crystal's_ballistic_conductance_per_fOhm_m2": 1.97, "percent_of_channels_reflected": 58.1, "program's_estimate_of_the_k_sum's_error_in_the_conductance_percent": 0.8}, "PBEsol+SOC": {"specific_resistance_fOhm_m2": 0.733, "conductance_per_fOhm_m2": 0.7942, "perfect_crystal's_ballistic_conductance_per_fOhm_m2": 1.9, "percent_of_channels_reflected": 58.2, "program's_estimate_of_the_k_sum's_error_in_the_conductance_percent": 0.8}}, "clean_boundary's_specific_resistance_fOhm_m2": {"r²SCAN": 0.575, "PBEsol": 0.563, "LAK": 0.603, "PBEsol+SOC": 0.602}, "added_resistance_fOhm_m2": {"r²SCAN": 0.104, "PBEsol": 0.104, "LAK": 0.103, "PBEsol+SOC": 0.131}, "added_as_percent_of_the_clean": {"r²SCAN": 18, "PBEsol": 19, "LAK": 17, "PBEsol+SOC": 22}, "agreement": "All 4 methods with a value have it raise the resistance, by 17% to 22%.", "in_r²SCAN": {"guest's_neighbours_within_1.25_times_its_shortest_bonds_A": {"Ir": [2.69, 2.7, 2.7, 2.72, 2.72, 2.75, 2.76, 2.76, 2.76, 2.76, 2.77, 2.77]}, "widening_over_the_clean_boundary_A": 0.01, "grains'_slide_from_the_start_A": 0.03, "largest_change_in_a_distance_under_3.5_A_from_the_start_A": 0.06, "guest's_Bader_charge_e": 1.65}, "notes_on_the_results": {"doubts": ["In r²SCAN and PBEsol and LAK and PBEsol+SOC this cell or the clean one lacks the second, refined self-consistent run, so their difference is less sure.", "In the transmission's longer slab r²SCAN leaves a force of 0.11 eV/Å on a relaxed atom."]}}, {"guests_per_nm2": 5.52, "guests'_spacing_along_their_rows_and_between_those_A": [2.7, 6.7], "doubts": ["Some of these results are doubtful; see the notes after them."], "results": {"r²SCAN": {"specific_resistance_fOhm_m2": 0.916, "conductance_per_fOhm_m2": 0.706, "perfect_crystal's_ballistic_conductance_per_fOhm_m2": 2.0, "percent_of_channels_reflected": 64.7, "program's_estimate_of_the_k_sum's_error_in_the_conductance_percent": 0.8}, "PBEsol": {"specific_resistance_fOhm_m2": 0.877, "conductance_per_fOhm_m2": 0.7279, "perfect_crystal's_ballistic_conductance_per_fOhm_m2": 2.01, "percent_of_channels_reflected": 63.9, "program's_estimate_of_the_k_sum's_error_in_the_conductance_percent": 0.7}, "LAK": {"specific_resistance_fOhm_m2": 0.972, "conductance_per_fOhm_m2": 0.6753, "perfect_crystal's_ballistic_conductance_per_fOhm_m2": 1.97, "percent_of_channels_reflected": 65.7, "program's_estimate_of_the_k_sum's_error_in_the_conductance_percent": 0.8}, "PBEsol+SOC": {"specific_resistance_fOhm_m2": 0.969, "conductance_per_fOhm_m2": 0.6691, "perfect_crystal's_ballistic_conductance_per_fOhm_m2": 1.9, "percent_of_channels_reflected": 64.8, "program's_estimate_of_the_k_sum's_error_in_the_conductance_percent": 0.9}}, "clean_boundary's_specific_resistance_fOhm_m2": {"r²SCAN": 0.575, "PBEsol": 0.563, "LAK": 0.603, "PBEsol+SOC": 0.602}, "added_resistance_fOhm_m2": {"r²SCAN": 0.341, "PBEsol": 0.315, "LAK": 0.369, "PBEsol+SOC": 0.368}, "added_as_percent_of_the_clean": {"r²SCAN": 59, "PBEsol": 56, "LAK": 61, "PBEsol+SOC": 61}, "agreement": "All 4 methods with a value have it raise the resistance, by 56% to 61%.", "in_r²SCAN": {"guest's_neighbours_within_1.25_times_its_shortest_bonds_A": {"Ir": [2.68, 2.71, 2.71, 2.76, 2.77, 2.77, 2.8, 2.81, 2.81, 2.81], "Mg": [2.72, 2.72]}, "widening_over_the_clean_boundary_A": 0.04, "grains'_slide_from_the_start_A": 0.08, "largest_change_in_a_distance_under_3.5_A_from_the_start_A": 0.1, "guest's_Bader_charge_e": 1.62}, "notes_on_the_results": {"doubts": ["In r²SCAN and PBEsol and LAK and PBEsol+SOC this cell or the clean one lacks the second, refined self-consistent run, so their difference is less sure.", "In the transmission's longer slab r²SCAN leaves a force of 0.10 eV/Å on a relaxed atom."]}}], "the_boundary": {"about": "In r²SCAN, for the clean boundary in the periodic bicrystal. A bond joins atoms within 3.28 Å. An atom is disturbed if its neighbours lie, as a root mean square, over a tenth of the shortest bond from their places in either grain.", "lattice_constants_A": [3.845, 3.845, 3.845], "energy_J_m2": 0.97, "excess_volume_A3_per_A2": 0.23, "repeat's_area_A2": 18.1, "the_boundary's_plane_is": "a glide plane", "disturbed_atoms_per_nm2": 33.1, "net_bonds_missing_per_nm2": 22.1, "shortest_distances_A": {"bicrystal": {"Ir–Ir": 2.62}, "bulk": {"Ir–Ir": 2.72}}}, "structure_at_5.52_guests_per_nm2": {"guest's_place_among_the_atoms_between_counted_from_0": 6, "repeat_in_the_plane_A": [[2.7188, 0.0, 0.0], [0.0, 6.6597, 0.0]], "lower_crystal": {"fills_the_heights_below_A": 3.246, "vectors_A": [[-2.7188, 0.0, 0.0], [0.0, -6.6597, 0.0], [1.3594, -2.2199, 0.7849]], "atoms_A": [["Ir", 2.037, 3.896, 6.778]]}, "atoms_between_A": [["Ir", 2.037, 6.12, 3.635], ["Ir", 0.678, 3.899, 4.415], ["Ir", 2.037, 1.656, 5.235], ["Ir", 0.678, 6.112, 5.988], ["Ir", 2.037, 3.91, 6.771], ["Ir", 0.677, 1.686, 7.552], ["Mg", 2.037, 6.102, 8.444], ["Ir", 0.677, 3.854, 9.113], ["Ir", 2.037, 1.645, 9.975], ["Ir", 0.677, 6.157, 10.897], ["Ir", 2.037, 3.904, 11.396], ["Ir", 0.677, 1.748, 12.291], ["Ir", 0.677, 4.971, 13.38], ["Ir", 2.037, 0.487, 14.164], ["Ir", 0.677, 2.718, 14.856], ["Ir", 2.037, 4.924, 15.668], ["Ir", 0.677, 0.492, 16.499], ["Ir", 2.037, 2.71, 17.23], ["Ir", 0.677, 4.923, 18.043], ["Ir", 2.037, 0.476, 18.827], ["Ir", 0.677, 2.703, 19.585], ["Ir", 2.037, 4.92, 20.397], ["Ir", 0.677, 0.483, 21.182], ["Ir", 2.037, 2.701, 21.948]], "upper_crystal": {"fills_the_heights_above_A": 22.353, "vectors_A": [[2.7188, 0.0, 0.0], [0.0, 6.6597, 0.0], [-1.3594, 2.2199, 0.7849]], "atoms_A": [["Ir", 2.037, 0.484, 18.821]]}}, "run_times": ["r²SCAN relaxation between two leads, in our DFT code, 2 runs (42 atoms): 56 to 175 s each on 16 vCPUs (AMD EPYC, Intel Xeon 6975P-C).", "r²SCAN relaxation of a bicrystal and its third vector, in our DFT code, 2 runs (128 atoms): 101 to 272 s each on 32 vCPUs (AMD EPYC, AMD EPYC 9755).", "r²SCAN relaxation between two leads, in our DFT code (168 atoms): 879 s on 32 vCPUs (AMD EPYC 9755).", "r²SCAN transmission in our DFT code (248 atoms): 405 s on one H100.", "PBEsol transmission in our DFT code (248 atoms): 293 s on one H100.", "LAK transmission in our DFT code (248 atoms): 391 s on one H100.", "PBEsol+SOC transmission in our DFT code, 2 runs (124 to 248 atoms): 466 to 1,789 s each on one H100.", "r²SCAN transmission in our DFT code, 2 runs (62 atoms): 892 to 1,679 s each on 16 vCPUs (Intel Xeon 6975P-C, Intel Xeon Platinum 8488C).", "PBEsol transmission in our DFT code, 2 runs (62 atoms): 503 to 526 s each on 16 vCPUs (AMD EPYC, Intel Xeon).", "LAK transmission in our DFT code, 2 runs (62 atoms): 840 to 877 s each on 16 vCPUs (AMD EPYC, Intel Xeon Platinum 8488C).", "PBEsol+SOC transmission in our DFT code, 2 runs (62 atoms): 1,005 to 2,727 s each on 32 vCPUs (AMD EPYC, AMD EPYC 9755).", "r²SCAN relaxation of a bicrystal and its third vector, in our DFT code, 4 runs (32 to 64 atoms): 42 to 185 s each on 16 vCPUs (AMD EPYC, Intel Xeon 6975P-C).", "r²SCAN relaxation between two leads, in our DFT code (84 atoms): 23 s on one H100.", "r²SCAN transmission in our DFT code (124 atoms): 1,091 s on 32 vCPUs (AMD EPYC).", "PBEsol transmission in our DFT code (124 atoms): 1,519 s on 32 vCPUs (AMD EPYC 9755).", "LAK transmission in our DFT code (124 atoms): 1,885 s on 32 vCPUs (AMD EPYC 9755)."]}